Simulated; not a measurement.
{"formula": "Al3O3N", "space_group": "R-3m", "property": "band gap", "method": {"name": "HSE06, without phonons or spin–orbit coupling, but for the values that name the coupling", "program": "dft"}, "structure": {"cell": {"a": 5.617, "c": 13.954}, "sites": [["Al", "3a", 0, 0, 0], ["Al", "6c", 0, 0, 0.3675], ["Al", "9d", 0.5, 0, 0.5], ["O", "18h", 0.1579, 0.8421, 0.0826], ["N", "6c", 0, 0, 0.2376]], "relaxed_in": "r²SCAN", "starting_structure": "a calculated one from the Materials Project"}, "values": {"band_gap_eV": 5.86, "gap_type": "direct", "valence_top_at": "Γ", "conduction_bottom_at": "Γ", "least_direct_gap_eV": 5.86, "band_gap_with_spin_orbit_eV": 5.86}, "ground_state": {"method": "r²SCAN", "program": "dft", "energy_above_hull_meV_per_atom": 57, "band_gap_eV": 4.99, "magnetic_order": "none"}, "notes_on_the_results": {"notes": ["Spin–orbit coupling doesn't change the gap in r²SCAN on this structure, and so is taken not to change HSE06's."], "on_the_method": {"known_error": "In our tests on crystals other than halides to which it gave 4 to 6 eV, HSE06 missed 14 measured band gaps by 0.4 eV on average, nearly always too narrow, and 28 edges of absorption by as much, either way."}}, "run_times": {"this_property": ["HSE06 single point with band energies (14 atoms, 50 k-points, bands at 2 k-points): 10 s on 16 vCPUs (AMD EPYC).", "r²SCAN+SOC single point with band energies (14 atoms, 4×4×4 k-mesh, with a search for the band edges over many further k-points): 5 s on 16 vCPUs (AMD EPYC).", "Together these used 4.0 vCPU-minutes.", "Of these, the runs added for a study of the band edges with spin–orbit coupling (methods run: r²SCAN+SOC) used 80 vCPU-seconds.", "A calculation may also rest on runs that weren't added for it."]}}